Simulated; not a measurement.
{"formula": "Cr5Si3", "space_group": "I4/mcm", "property": "magnetocrystalline anisotropy and orbital moments", "method": {"name": "r²SCAN with spin–orbit coupling, in the projected form, by second variation, summed by tetrahedra, without the spins' canting", "program": "dft", "known_error": "On 20 ferromagnetic metals in our tests, given their measured structures and orders, it had the measured easy direction for 16 and the anisotropy constant within a factor of two for 10, but another order can reverse its sign. r²SCAN has no unique form for spins that can tilt. On 60 random magnets with small cells, in the DFT code but with smearing, older PAW data and coarser k-meshes, the spin–orbit part in its multicollinear form, which we trust less, differed from the projected form's by a median of 21%, and had the other sign for 6."}, "notes": ["The anisotropy is for 0 K, and includes the dipolar energy.", "The remaining notes are on the crystal's structure and ground state.", "A real form can lie above another if it is made at high pressure or temperature. DFT can also misrank two forms, as r²SCAN puts rutile above anatase, and hcp Co above bcc.", "r²SCAN puts the magnetic metals Cr, Fe and Co too low in energy beside many of their compounds, so one that has been made can seem unstable, most of all where that element is among its competing phases.", "r²SCAN can give a metal moments that are too large, or that the real one lacks, and can choose the wrong order."], "caution": "The crystal's structure or ground state is in some doubt; see the notes after the results.", "values": {"anisotropy_constant_MJ_per_m3": 0.074, "anisotropy_energy_meV_per_magnetic_atom": 0.011, "easy_axis": "b", "hard_axis": "a", "direction_is_clear_of_the_k_point_error": true}, "structure": {"cell": {"a": 9.171, "c": 4.637}, "sites": [["Cr", "4b", 0, 0.5, 0.25], ["Cr", "16k", 0.078, 0.2262, 0], ["Si", "4a", 0, 0, 0.25], ["Si", "8h", 0.1647, 0.6647, 0]], "relaxed_in": "r²SCAN", "starting_structure": "a measured one from the Crystallography Open Database"}, "ground_state": {"method": "r²SCAN", "program": "dft", "energy_above_hull_meV_per_atom": 26, "magnetic_order": "antiferromagnetic"}, "notes_on_the_results": {"notes": ["In the calculated order, spins are opposed in all of the Cr2–Cr2 pairs at 2.54 Å and in all at 2.72 Å. An element's sites are numbered as they come in the structure. The real crystal's pattern can be another.", "Spin–orbit coupling is added to the collinear state by second variation. In r²SCAN the spin moments within atomic spheres are Cr2 ±2.35 and ±1.27 μB.", "The easiest direction is b. Spins along c cost 0.0112 meV per magnetic atom more, and along a, the hardest, 0.0148. The barrier between the first two is K = 0.074 MJ/m³, to within about 0.031 from the k-points and how they are summed. The order has less symmetry than the crystal, and these directions are for one of its domains.", "In meV per magnetic atom, the energy along c less that along b is made of −0.0185 from spin–orbit coupling in second variation with smearing, +0.0096 from removing the smearing and +0.0202 from the dipolar fields between the atoms (without a sample's shape). Half the change in each element's spin–orbit energy is Cr −0.0217, Si +0.0041. That splits what two elements cause together equally between them, and would add up to the first part if second order were exact. The shares leave out what removing the smearing adds, so they are at best a rough guide to which element causes the anisotropy.", "Orbital moments projected on orthogonalised (Löwdin) atomic orbitals are all under 0.002 μB.", "The dipolar part is summed over the spin density of the run without spin–orbit coupling. It leaves out each atom's field on itself, taking an atom to be all the points that lie nearest to it. With touching spheres as the atoms, it would be +0.0183 meV per magnetic atom, in place of +0.0202.", "In its projected form, r²SCAN sees the spin density only along the direction that is being tested, so a tilt of the spins away from that direction has no exchange field. Symmetry lets the spins cant when they lie along some of these directions. The projected form leaves out the energy of that canting, which can exceed the whole anisotropy, and reverse its sign.", "The finest k-mesh has 1,536 points. The directions' energies are summed on it by tetrahedra, which have no smearing but converge more slowly with the k-mesh. The density, the spin and orbital moments and the elements' shares have a Gaussian smearing of 0.1 eV. The PAW data and the cutoff, of 528 eV, are the defaults of the DFT code.", "The remaining notes are on the crystal's structure and ground state.", "The crystal lies 26 meV per atom above another structure of this formula, one built by analogy with a form of Mn₅Si₃, in space group P6_3/mcm.", "In its magnetic order, a distortion strains the crystal by up to 0.6% and shifts atoms by up to 0.04 Å, which is averaged out in the structure that is given."]}, "run_times": {"this_property": ["r²SCAN single point (16 atoms, 192 k-points, spin-polarised): 28 s on 8 vCPUs (Intel Xeon).", "NumPy and SciPy, dipolar sum over the spin density: 6 s on 8 vCPUs (Intel Xeon).", "r²SCAN single point with force-theorem magnetic anisotropy, continued from the converged state (16 atoms, 192 k-points, 1,536-point k-mesh for the non-self-consistent bands, spin-polarised): 4.0 min on 8 vCPUs (Intel Xeon).", "Together these used 36 vCPU-minutes."]}}